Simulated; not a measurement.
{"formula": "CuO", "space_group": "P-1", "property": "relaxed structure and ground state", "method": {"name": "PBE0", "program": "dft", "in_general": "The crystal is relaxed with density functional theory in a plane-wave PAW code, using PBE0, a hybrid functional with a quarter of exact exchange, with spin. DFT starts from a learned potential's guess (PET-MAD or PET-OMat) where that lies near the starting structure, and from the starting structure too where the guess goes far. A few collinear magnetic orders are tried wherever a moment survives, and the relaxation keeps the starting symmetry unless such an order lowers it. All this is at 0 K, for perfectly ordered crystals, without zero-point energy, spin–orbit coupling, a Hubbard U or long-range dispersion forces. Here r²SCAN relaxes each crystal first and searches its magnetic orders. PBE0 then relaxes it again on a coarser k-mesh, and its energy is corrected to the usual mesh by the change that r²SCAN shows between the two. In HSE06, where we tested it, that leaves an error of about 2 meV per atom in an insulator, and up to 20 in a metal. Where both functionals give a crystal no moments and a gap of over 0.15 eV, and r²SCAN shows that the coarser mesh displaces its structure, that is corrected in the same way."}, "notes": ["The crystal began in space group C2/c with 4 atoms in the primitive cell, and lost some of that symmetry."], "structure": {"cell": {"a": 2.898, "b": 2.904, "c": 5.152, "alpha": 86.65, "beta": 89.92, "gamma": 89.63}, "sites": [["Cu", "1a", 0, 0, 0], ["Cu", "1h", 0.5, 0.5, 0.5], ["O", "2i", 0.0008, 0.4738, 0.2502]], "relaxed_in": "PBE0", "starting_structure": "a measured one from the Crystallography Open Database", "before_relaxation": {"space_group": "C2/c", "cell": {"a": 4.684, "b": 3.423, "c": 5.129, "beta": 99.54}, "sites": [["Cu", "4c", 0.25, 0.25, 0], ["O", "4e", 0, 0.0816, 0.25]]}}, "values": {"volume_Å3_per_atom": 10.82, "density_g_per_cm3": 6.1, "formation_energy_eV_per_atom": -0.719, "band_gap_eV": 3.38, "least_direct_gap_eV": 3.58, "magnetic_order": "antiferromagnetic", "net_spin_moment_μB_per_formula_unit": 0.0, "largest_atomic_spin_moment_μB": 0.7}, "measured": ["The calculation began from the structure of COD 7212242 (Volanti et al., CrystEngComm, 2010, doi:10.1039/b922978g)."], "notes_on_the_results": {"notes": ["Relaxed CuO: space group P-1, which is within 0.1 Å of space group P2/m, 4 atoms in the primitive cell, 10.82 Å³ per atom, 6.10 g/cm³", "Neighbours: Cu1 has 4 O at 1.94 Å and 4 Cu at 2.90 Å [CuO₄ square, angles 83 to 97°]. Cu2 has 4 O at 1.94 Å and 4 Cu at 2.90 Å [CuO₄ square, angles 84 to 96°]. O has 4 Cu at 1.94 Å.", "Formation energy: −0.719 eV per atom, from fcc Cu (space group Fm-3m) and O₂ molecules.", "Magnetism: antiferromagnetic, with no net moment. Spins are opposed in half of the Cu1–Cu1 pairs at 2.90 Å and in half of the Cu2–Cu2 pairs at 2.90 Å. The spins form alternating (011) layers, 2.6 Å apart. The moments within atomic spheres, whose radii are about 0.4 of each atom's shortest bond and so grow with it, are Cu1 ±0.70, Cu2 ±0.70, O ±0.14 μB. r²SCAN searched the magnetic orders from 11 collinear starts, and its best with opposed spins was then relaxed in PBE0, as were parallel spins. In PBE0 it lies 15.8 meV per Cu below them, give or take 8 on these k-meshes. So that difference isn't given as the energy between orders. In r²SCAN itself, the best order with opposed spins lies 39 meV per Cu below parallel spins.", "r²SCAN had relaxed the crystal to 10.76 Å³ per atom.", "The first relaxation, in r²SCAN, removed the written distortion, so PBE0 was also started from the starting structure. That start ended lower in at least one magnetic order, so its result is given. The two starts' lowest states lie within 4 meV per atom, which on these k-meshes leaves that choice unsure. Each of the two orders that are compared is the lowest, or nearly so, that either start reached.", "Band gap (PBE0): 3.38 eV, indirect. The least direct gap is 3.58 eV. That is in the zone of the magnetic cell, which is twice as large as the crystal's primitive cell and folds its bands. On this structure r²SCAN's gap is 0.26 eV, and its least direct gap is 0.54 eV."]}, "run_times": {"this_calculation": ["r²SCAN single point, 33 runs: from 4 s (4 atoms, 392 k-points, light settings) to 25 s (8 atoms, 512 k-points, spin-polarised) on 4 vCPUs, summing to 4.7 min.", "r²SCAN single point, 10 runs (spin-polarised): from 4 s (16 atoms, 5×5×5 k-mesh, light settings) to 19 s (4 atoms, 5,488 k-points) on 16 vCPUs, summing to 87 s.", "r²SCAN relaxation, 6 runs (spin-polarised): from 4 s (8 atoms, 200 k-points, 2 steps) to 18 s (4 atoms, 4,608 k-points, 4 steps) on 16 vCPUs (AMD EPYC), summing to 60 s.", "r²SCAN relaxation, 3 runs (4 atoms): from 14 s (384 k-points, spin-polarised, 2 steps) to 41 s (864 k-points, 8 steps) on 4 vCPUs (Intel Xeon), summing to 80 s.", "PBE0 single point, 5 runs (spin-polarised): from 9 s (4 atoms, 240 k-points) to 64 s (8 atoms, 84 k-points) on 16 vCPUs, summing to 2.0 min.", "PBEsol+U single point, 8 runs (spin-polarised): from 4 s (8 atoms, 32 k-points) to 5 s (4 atoms, 64 k-points) on 4 vCPUs (AMD EPYC), summing to 37 s.", "PBEsol+U search for the lowest filling of the orbitals, 4 runs (spin-polarised, light settings): from 4 s (8 atoms, 32 k-points) to 18 s (4 atoms, 64 k-points) on 4 vCPUs (AMD EPYC), summing to 45 s.", "PBE0 single point, 4 runs (spin-polarised): from 36 s (4 atoms, 240 k-points) to 1.8 min (8 atoms, 120 k-points) on 16 vCPUs (AMD EPYC), summing to 4.9 min.", "PBE0 relaxation, 6 runs (spin-polarised): from 9 s (4 atoms, 192 k-points, 2 steps) to 92 s (8 atoms, 120 k-points, 13 steps) on 16 vCPUs, summing to 4.7 min.", "r²SCAN single point with band energies, 3 runs (8 atoms, 462 k-points, spin-polarised): from 20 s (bands at 44 k-points) to 62 s (bands at 30 k-points) on 4 vCPUs (Intel Xeon), summing to 2.2 min.", "PBE0 single point with band energies (8 atoms, 84 k-points, bands at 5 k-points, spin-polarised): 48 s on 16 vCPUs (Intel Xeon).", "Together these used 4.6 vCPU-hours."]}}